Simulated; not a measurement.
{"formula": "La2IrAgGa", "space_group": "P2_1/m", "property": "Bader charges", "method": {"name": "r²SCAN, with Bader's analysis of the density", "program": "our DFT code", "known_error": "In our tests on over 100 crystals, our DFT code's and VASP's mean charges of an element differed by 0.01 e in the median, and by about 0.3 e at most, in perchlorates, where our DFT code's match a calculation with all the electrons."}, "notes": ["A Bader charge is not an oxidation state: in a salt it's usually smaller, and in an alloy it also counts how the atoms share the space.", "Our own script averages the atoms' charges, and gives any maximum of the density on a bond between two like atoms of a non-metal or metalloid to those atoms.", "Electrons between the atoms, as in an electride, count as an atom's unless the density has a maximum there.", "The values leave out spin–orbit coupling."], "values": {"mean_charges_e": {"La": 1.37, "Ir": -1.59, "Ag": -1.03, "Ga": -0.12}, "mean_basin_volumes_Å3": {"La": 24.2, "Ir": 26.8, "Ag": 29.3, "Ga": 19.6}}, "structure": {"cell": {"a": 7.554, "b": 4.511, "c": 7.782, "beta": 110.62}, "sites": [["La", "2e", 0.1313, 0.25, 0.3479], ["La", "2e", 0.2777, 0.25, 0.9524], ["Ir", "2e", 0.8713, 0.25, 0.8987], ["Ag", "2e", 0.6561, 0.25, 0.3472], ["Ga", "2e", 0.5444, 0.25, 0.6721]], "relaxed_in": "r²SCAN", "starting_structure": "a calculated one from the Alexandria database"}, "ground_state": {"method": "r²SCAN", "program": "our DFT code", "energy_above_hull_meV_per_atom": 75, "magnetic_order": "none"}, "run_times": {"this_property": ["Our DFT code, r²SCAN single point with Bader charges (10 atoms, 378 k-points): 25 s on 16 vCPUs (AMD EPYC)."]}}